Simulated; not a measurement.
{"formula": "Mn4Al3", "space_group": "C2/m", "property": "altermagnetism and spin splitting", "method": {"name": "r²SCAN", "program": "dft", "known_error": "Its classing of a given order agreed with a second analysis for all 137 antiferromagnets in our tests, so it is as sure as the calculated order and structure."}, "notes": ["These values belong to the calculated collinear order, which may well not be the real one, and another order would have others.", "The remaining notes are on the crystal's structure and ground state.", "r²SCAN can give a metal moments that are too large, or that the real one lacks, and can choose the wrong order.", "r²SCAN's large moments on Mn made several metals' volumes over 5% too large in our tests."], "values": {"is_altermagnet": false, "largest_spin_moment_within_a_sphere_μB": 3.48}, "structure": {"cell": {"a": 18.981, "b": 3.792, "c": 2.825, "beta": 96.34}, "sites": [["Mn", "4i", 0.1417, 0, 0.1849], ["Mn", "4i", 0.4297, 0, 0.4203], ["Al", "2a", 0, 0, 0], ["Al", "4i", 0.2884, 0, 0.2675]], "relaxed_in": "r²SCAN", "starting_structure": "a calculated one from the Alexandria database"}, "ground_state": {"method": "r²SCAN", "program": "dft", "energy_above_hull_meV_per_atom": 112, "magnetic_order": "antiferromagnetic"}, "notes_on_the_results": {"notes": ["In the calculated order, spins are opposed in all of the Mn1–Mn2 pairs at 2.65 Å and in all of the Mn2–Mn2 pairs at 2.66 Å. An element's sites are numbered as they come in the structure. The real crystal's pattern can be another.", "It isn't an altermagnet, since a translation takes one spin's atoms to the other's, which makes the two spins' bands the same at every k-point. None of the orders that were searched is one.", "The remaining notes are on the crystal's structure and ground state.", "The crystal's relaxation began in space group I4/mmm with 7 atoms in the primitive cell, and didn't keep that symmetry."]}}